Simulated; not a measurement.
{"formula": "BiI", "space_group": "C2/m", "property": "orbital make-up of the electronic states", "method": {"name": "r²SCAN+rVV10, with Löwdin's projections of the states", "program": "our DFT code", "known_error": "In our tests on 61 crystals, our DFT code and VASP agreed within 0.05 eV on a centre and 1 point on a share nine times in ten, but another choice of orbitals often changes a share by 10 to 60% of itself, and typically moves a centre by 0.1 eV, or by 0.3 for an early metal's d and 0.7 for a metal's p."}, "notes": ["Our DFT code projects the states on free atoms' orbitals, made orthogonal by Löwdin's method, and our own script averages over energy, so counts and shares are approximate.", "A shell's centre is the mean energy of the middle 80% of its filled states, over all its element's atoms, and its marks are the means around their 10% and 90% points. Its count includes its share of the bonds, so a formally empty shell has one too.", "Energies are from the valence-band top, and states are counted down to −17 eV. A shell may have gaps between its marks, so its centre is a mean and needn't be a level. Weight in a distant band can pull a mark far out, and the centre too.", "The shares of the highest filled and the lowest empty state are means over any states that are degenerate with them. Those within 0.3 eV can differ, since a flatter band nearby can outweigh that state.", "The rest of the states lies in shells that aren't named, such as most elements' outer s, or in no orbital, as between the atoms.", "These states are calculated without spin–orbit coupling, which would split Bi 6p and I 5p, and could mix or swap the make-up of the band edges.", "The remaining notes are on the crystal's structure and ground state.", "Without spin–orbit coupling, the gap in r²SCAN+rVV10 of a compound of Pb, Bi or Po can be far wider than the real one, as it is in PbTe and Bi₂Te₃.", "With spin–orbit coupling a gap in r²SCAN+rVV10 is usually too narrow, so it needn't be nearer the real one than the gap without."], "values": {"filled_shells": {"Bi 6s": {"electrons_per_atom": 1.9, "centre_eV": -10.33, "lower_mark_eV": -12.5, "upper_mark_eV": -5.7}, "Bi 6p": {"electrons_per_atom": 2.8, "centre_eV": null, "lower_mark_eV": null, "upper_mark_eV": -0.5}, "I 5p": {"electrons_per_atom": 5.2, "centre_eV": -2.59, "lower_mark_eV": -4.2, "upper_mark_eV": -1.3}}, "shares_within_0.3_eV_of_the_valence_band_top_percent": {"Bi 6p": 66, "I 5p": 26, "Bi 6s": 6, "the rest": 2}, "shares_within_0.3_eV_of_the_conduction_band_bottom_percent": {"Bi 6p": 71, "I 5p": 15, "Bi 6s": 4, "the rest": 10}, "shares_of_the_highest_filled_state_percent": {"Bi 6p": 74, "I 5p": 13, "Bi 6s": 10, "the rest": 2}, "shares_of_the_lowest_empty_state_percent": {"Bi 6p": 74, "I 5p": 11, "Bi 6s": 4, "the rest": 11}}, "structure": {"cell": {"a": 14.805, "b": 4.363, "c": 10.571, "beta": 108.4}, "sites": [["Bi", "4i", 0.1772, 0, 0.4898], ["Bi", "4i", 0.2065, 0, 0.7896], ["I", "4i", 0.1354, 0, 0.1192], ["I", "4i", 0.4511, 0, 0.2739]], "relaxed_in": "r²SCAN+rVV10", "starting_structure": "a measured one from the Crystallography Open Database"}, "ground_state": {"method": "r²SCAN+rVV10", "program": "our DFT code", "energy_above_hull_meV_per_atom": 12, "magnetic_order": "none"}, "notes_on_the_results": {"notes": ["Part of Bi 6p lies far down, among the s bands, which pull its lower mark down to −7.3 eV, and can pull its centre too, which comes out at −2.36 eV, so neither is given as a value."]}, "run_times": {"this_property": ["Our DFT code, r²SCAN+rVV10 single point with density of states (8 atoms, 147 k-points, 1,014-point k-mesh for the density of states): 37 s on 16 vCPUs (AMD EPYC)."]}}